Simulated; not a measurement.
{"formula": "BaZrF6", "space_group": "P2_1/c", "property": "pair of antisites", "of": {"defect": "Ba and Zr on each other's sites", "charge": 0}, "method": {"name": "r²SCAN supercell, relaxed in a fixed cell", "program": "dft", "known_error": "It wasn't checked against measurement; in our tests larger cells changed it by up to 0.52 eV, and may change it by more where the two atoms aren't neighbours or leave their sites."}, "notes": ["Only the neutral defect was calculated, though in a crystal with a gap a charged one may cost less.", "The remaining notes are on the crystal's structure and ground state.", "The gap of a halide in r²SCAN is typically 25 to 35% too narrow, by our tests."], "caution": "Some of these results are doubtful; see the notes after them.", "structure": {"cell": {"a": 6.527, "b": 9.502, "c": 9.199, "beta": 127.25}, "sites": [["Ba", "4e", 0.0892, 0.181, 0.3618], ["Zr", "4e", 0.3802, 0.5362, 0.6355], ["F", "4e", 0.0485, 0.0316, 0.8855], ["F", "4e", 0.1803, 0.719, 0.5302], ["F", "4e", 0.228, 0.04, 0.6777], ["F", "4e", 0.3371, 0.1551, 0.2106], ["F", "4e", 0.426, 0.6041, 0.8595], ["F", "4e", 0.483, 0.6234, 0.4707]], "relaxed_in": "r²SCAN", "starting_structure": "a measured one from the Crystallography Open Database"}, "values": {"energy_to_exchange_two_nearby_atoms_eV": null}, "ground_state": {"method": "r²SCAN", "program": "dft", "energy_above_hull_meV_per_atom": 0, "magnetic_order": "none"}, "notes_on_the_results": {"notes": ["Its energy isn't settled. Of the 43 atoms over 5.0 Å away, it moves 1 by more than the 0.5 Å that is allowed. The largest such move is F's 0.82 Å, so the supercell may be too small for it, or the crystal unstable. In a supercell of 96 atoms that repeats every 10.5 Å, the calculation gave 3.01 eV for the exchange of Ba–Zr (3.99 Å). A lone swap's energy in this crystal may be very different, so nothing here counts as a value. A learned potential (PET-OMat) gave DFT its first guess."]}, "run_times": {"this_property": ["The learned potential PET-OMat, relaxations of a supercell with an antisite pair (96 atoms, 7 defect positions): 2.1 min on 16 vCPUs (Intel Xeon).", "r²SCAN relaxation in a fixed cell, 7 runs (96 atoms, 6 k-points): from 32 s (7 steps) to 81 s (6 steps) on 16 vCPUs, summing to 5.7 min.", "r²SCAN single point, 14 runs: from 13 s (32 atoms, 54 k-points) to 87 s (96 atoms, 18 k-points) on 16 vCPUs (Intel Xeon), summing to 13 min.", "r²SCAN single point (32 atoms, 18 k-points): 15 s on 4 vCPUs (Intel Xeon).", "Together these used 5.5 vCPU-hours.", "Its runs, timed or not, include those on the perfect crystal."]}}